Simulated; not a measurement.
{"formula": "Rb2PbPuSe4", "space_group": "P2/m", "property": "a calculation that gave no result", "of": {"calculation": "the phonons' Boltzmann equation", "settings": {"functional": "r2SCAN", "temperature": 300, "grain": 100}}, "method": {"name": "the phonons' Boltzmann equation, for the crystal as relaxed in r²SCAN+rVV10", "program": "dft"}, "notes": ["The remaining notes are on the crystal's structure and ground state.", "A partly filled 5f shell has several states in r²SCAN, and a calculation can end in one that is up to 0.1 eV per atom above the lowest, with another gap and another ranking of the magnetic orders.", "r²SCAN puts the filled 5f levels of plutonium too high and the empty ones too low, so the real gap may be much wider than r²SCAN's.", "r²SCAN+rVV10 can choose the wrong magnetic order, or give one to a crystal that really has none."], "caution": "The crystal's structure or ground state is in some doubt; see the notes after the results.", "structure": {"cell": {"a": 7.56, "b": 4.338, "c": 8.186, "beta": 107.46}, "sites": [["Rb", "1a", 0, 0, 0], ["Rb", "1e", 0.5, 0.5, 0], ["Pb", "1f", 0, 0.5, 0.5], ["Pu", "1g", 0.5, 0, 0.5], ["Se", "2m", 0.2585, 0, 0.702], ["Se", "2n", 0.2853, 0.5, 0.3036]], "relaxed_in": "r²SCAN+rVV10", "starting_structure": "a calculated one from the Alexandria database"}, "ground_state": {"method": "r²SCAN+rVV10", "program": "dft", "energy_above_hull_meV_per_atom": 0, "magnetic_order": "antiferromagnetic"}, "notes_on_the_results": {"notes": ["The conductivity isn't settled, since in 1 of the first 2 pairs of displaced supercells the electrons settled with other magnetic moments than the crystal's at rest.", "The remaining notes are on the crystal's structure and ground state.", "The ground state's moments on plutonium are the spins alone, without the orbital moments that spin–orbit coupling brings. The real moments on plutonium, and their order, may be quite different, or they may vanish."]}, "run_times": {"this_calculation": ["Drawing of randomly displaced supercells: 2 s on 4 vCPUs (AMD EPYC).", "r²SCAN+rVV10 single point, with its SCF unconverged, 4 runs (12 k-points, spin-polarised): from 15 min (48 atoms) to 2.4 h (80 atoms) on 16 vCPUs (AMD EPYC), summing to 4.6 h.", "r²SCAN+rVV10 single point, 4 runs (12 k-points, spin-polarised): from 25 min (48 atoms) to 4.1 h (80 atoms) on 32 vCPUs, summing to 7.8 h.", "Together these used 325 vCPU-hours."]}}